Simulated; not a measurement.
{"formula": "AgCu2Cl6", "space_group": "P-1", "property": "band gap and magnetic moments under pressure", "method": {"name": "r²SCAN+rVV10, from cells of slightly less and more volume with the shape and atoms relaxed, at 0 K", "program": "dft", "known_error": "In our tests of r²SCAN on nine mostly stiff crystals without moments, the gap's dE/d ln V was on average 1.0 eV from the measured one and its dE/dP 7 meV per GPa, though a soft crystal's error per GPa can be many times that, and those tests say nothing of a magnet's slopes."}, "notes": ["The remaining notes are on the crystal's structure and ground state.", "r²SCAN binds monovalent Cu in halides too weakly against divalent Cu and the metal, by 0.3 to 0.5 eV for each Cu atom in our tests against measurement. So it makes the real CuCl, CuBr and CuI unstable, and halides with less Cu too stable.", "Without a U, the gap in r²SCAN+rVV10 of a compound with moments on an open d shell can be several times too narrow.", "r²SCAN+rVV10 can choose the wrong magnetic order, or give one to a crystal that really has none."], "caution": "Some of these results are doubtful; see the notes after them.", "values": {"gap_slope_with_pressure_meV_per_GPa": 35.7, "gap_slope_with_log_volume_eV": -0.82, "least_direct_gap_slope_with_log_volume_eV": 1.01, "log_moment_slope_with_log_volume": 0.06, "hydrostatic_bulk_modulus_GPa": 23.0}, "structure": {"cell": {"a": 5.969, "b": 6.139, "c": 6.282, "alpha": 84.26, "beta": 71.97, "gamma": 64.79}, "sites": [["Ag", "1a", 0, 0, 0], ["Cu", "2i", 0.1699, 0.6624, 0.4876], ["Cl", "2i", 0.0416, 0.4006, 0.7279], ["Cl", "2i", 0.2674, 0.9409, 0.2517], ["Cl", "2i", 0.379, 0.7055, 0.7187]], "relaxed_in": "r²SCAN+rVV10", "starting_structure": "a calculated one from the Alexandria database"}, "ground_state": {"method": "r²SCAN+rVV10", "program": "dft", "energy_above_hull_meV_per_atom": 16, "band_gap_eV": 0.24, "magnetic_order": "ferromagnetic"}, "notes_on_the_results": {"notes": ["With 1% less and more volume (steps of 0.01 in ln V), and the shape and atoms relaxed, in the same magnetic order, the pressure changes by +0.24 and −0.22 GPa, which is a bulk modulus of 23.0 GPa. Each 1% of volume changes a by 0.43%, b by 0.29% and c by 0.29%, and the angles too.", "The r²SCAN+rVV10 gap changes by +8 meV when squeezed and by −8 meV when stretched, so dE/d ln V is −0.82 eV and dE/dP is 35.7 meV per GPa.", "The least direct gap changes by −10 meV when squeezed and by +10 meV when stretched, so its dE/d ln V is 1.01 eV and its dE/dP is −43.8 meV per GPa.", "The integral of the spin density's size, which is 0.36 μB per atom, changes by −0.06% when squeezed and by +0.06% when stretched, so d ln m/d ln V is 0.06. The net moment doesn't change.", "A slope of under 1 eV in the volume is within the method's error, so even its sign is unsure.", "The remaining notes are on the crystal's structure and ground state.", "The crystal's strongest bonds, judged by their lengths, formed layers before its relaxation, and now form a three-dimensional network."]}, "run_times": {"this_property": ["r²SCAN+rVV10 relaxation in a fixed cell, 11 runs (9 atoms, 210 k-points, spin-polarised): from 9 s (1 step) to 62 s (4 steps) on 16 vCPUs, summing to 7.3 min.", "r²SCAN+rVV10 single point with band energies, 3 runs (9 atoms, 210 k-points, spin-polarised): from 25 s (bands at 327 k-points) to 55 s (bands at 378 k-points) on 16 vCPUs (Intel Xeon), summing to 2.1 min.", "Together these used 2.5 vCPU-hours."]}}